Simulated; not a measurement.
{"formula": "V6O13", "space_group": "C2/m", "property": "relaxed structure and ground state", "method": {"name": "BLYP", "program": "dft", "in_general": "The crystal is relaxed with density functional theory in a plane-wave PAW code, using BLYP, a GGA functional, with spin. DFT starts from a learned potential's guess (PET-MAD or PET-OMat) where that lies near the starting structure, and from the starting structure too where the guess goes far. A few collinear magnetic orders are tried wherever a moment survives, and the relaxation keeps the starting symmetry unless such an order lowers it. All this is at 0 K, for perfectly ordered crystals, without zero-point energy, spin–orbit coupling, a Hubbard U or long-range dispersion forces.", "caveats": ["The ground state's runs didn't search the filling of the open d or f shell, so a state of lower energy, perhaps with a gap, may have been missed."]}, "caution": "Some of these results are doubtful; see the notes after them.", "values": {"volume_Å3_per_atom": 12.03, "density_g_per_cm3": 3.73, "formation_energy_eV_per_atom": -2.492, "band_gap_eV": 0.0, "magnetic_order": "ferromagnetic", "net_spin_moment_μB_per_formula_unit": 4.0, "largest_atomic_spin_moment_μB": 0.77}, "structure": {"cell": {"a": 12.045, "b": 3.692, "c": 10.46, "beta": 100.72}, "sites": [["V", "4i", 0.0881, 0, 0.6442], ["V", "4i", 0.146, 0, -0.0016], ["V", "4i", 0.2072, 0, 0.3572], ["O", "2a", 0, 0, 0], ["O", "4i", 0.0625, 0, 0.4029], ["O", "4i", 0.112, 0, 0.8064], ["O", "4i", 0.1745, 0, 0.1967], ["O", "4i", 0.2533, 0, 0.5997], ["O", "4i", 0.32, 0, 0.9989], ["O", "4i", 0.3779, 0, 0.3812]], "relaxed_in": "BLYP", "starting_structure": "a measured one from the Crystallography Open Database", "before_relaxation": {"space_group": "C2/m", "cell": {"a": 11.922, "b": 3.68, "c": 10.138, "beta": 100.87}, "sites": [["V", "4i", 0.0874, 0, 0.6369], ["V", "4i", 0.1482, 0, 0.0004], ["V", "4i", 0.2132, 0, 0.3651], ["O", "2a", 0, 0, 0], ["O", "4i", 0.0626, 0, 0.4086], ["O", "4i", 0.114, 0, 0.8031], ["O", "4i", 0.1782, 0, 0.2006], ["O", "4i", 0.251, 0, 0.5923], ["O", "4i", 0.3212, 0, 0.9948], ["O", "4i", 0.3819, 0, 0.3878]]}}, "measured": ["Measured at an unlisted temperature: a = 11.922 Å, b = 3.680 Å, c = 10.138 Å and β = 100.87° (Dernier, Materials Research Bulletin 9, 955, 1974; COD 1542187). The relaxed volume is 4.6% larger. In the measured cell, the relaxed fractional coordinates put every atom within 0.10 Å of its measured place."], "notes_on_the_results": {"notes": ["Relaxed V₆O₁₃: space group C2/m, 19 atoms in the primitive cell, 12.03 Å³ per atom, 3.73 g/cm³", "Neighbours: V1 has 6 O (5 at 1.67 to 2.13 and 1 at 2.48 Å) [VO₆ octahedron, uneven bonds, angles 74 to 105°]. V2 has 6 O at 1.76 to 2.09 Å [VO₆ octahedron, uneven bonds, angles 78 to 102°]. V3 has 6 O (1 at 1.65, 4 at 1.89 to 2.02 and 1 at 2.49 Å) [VO₆ octahedron, uneven bonds, angles 76 to 104°]. O1 has 2 V at 1.76 Å (180° apart). O2 has 3 V (1 at 1.79, 1 at 1.89 and 1 at 2.48 Å, the nearest two 150° apart). O3 and O4 have 2 V (1 at 1.65 to 1.67 and 1 at 1.97 to 2.04 Å) (176 to 178° apart). O5 has 4 V (2 at 1.94, 1 at 2.13 and 1 at 2.49 Å). O6 and O7 have 3 V at 1.89 to 2.09 Å. The shortest V–V distance is 3.08 Å.", "Formation energy: −2.492 eV per atom, from bcc V (space group Im-3m) and O₂ molecules.", "Magnetism: undecided, since the lowest states are too close to rank with confidence. One has opposed spins and no net moment, and the results here are for another, which is ferromagnetic, with a net moment of 4.00 μB per formula unit (μ₀M = 0.204 T). The pairs that O bridges at over 140° are V–O–V at 3.52 to 3.69 Å (144 to 180°). The moments within atomic spheres, whose radii are about 0.4 of each atom's shortest bond and so grow with it, are V1 0.35, V2 0.77, V3 0.46, O1 −0.11, O2 −0.05, O3 −0.04, O4 −0.05, O6 −0.05 μB.", "This is the lowest state found from 43 collinear starts. On the structure relaxed from parallel spins, rougher runs with fewer k-points give the states these energies in meV per V, by the share of pairs that are opposed: parallel, 0; none of V1–V3 at 3.08 Å, all of V1–V1 at 3.35 Å, none of V1–V2 at 3.64 Å and none of V2–V3 at 3.69 Å, +0.4; none of V1–V3 at 3.08 Å, all of V1–V1 at 3.35 Å, half of V1–V2 at 3.64 Å and half of V2–V3 at 3.69 Å, +1.2. With the full k-points, and relaxed only where that promised a gain, the best other state lies 0.5 meV per V higher. The list leaves out further states, from +2.4 up.", "Band gap (BLYP): none, so it is a metal. The density of states at the Fermi level, averaged over about 0.1 eV, is 0.41 per eV per atom. Its spin polarisation is 96%, in favour of the majority spin. It is on the verge of being a half-metal, and isn't counted as one: the minority spin has a gap of 2.02 eV, with the Fermi level within 0.05 eV of its upper edge."]}, "run_times": {"this_calculation": ["BLYP single point, 8 runs (19 atoms): from 9 s (96 k-points, light settings) to 42 s (96 k-points, spin-polarised, light settings) on 4 vCPUs (AMD EPYC), summing to 2.9 min.", "BLYP single point, 28 runs (spin-polarised): from 5 s (38 atoms, 48 k-points, light settings) to 55 s (19 atoms, 432 k-points) on 16 vCPUs, summing to 6.5 min.", "BLYP relaxation, 2 runs (19 atoms, spin-polarised): 26 s (180 k-points, 7 steps) and 45 s (432 k-points, 5 steps) on 16 vCPUs (AMD EPYC).", "BLYP single point, 11 runs (19 atoms, 96 k-points, spin-polarised, light settings): 22 to 98 s each on 4 vCPUs (AMD EPYC), summing to 10 min.", "BLYP single point, 3 runs (spin-polarised, light settings): from 41 s to 1.8 min (both of those: 19 atoms, 96 k-points) on 16 vCPUs, summing to 3.1 min.", "BLYP single point with band energies, 3 runs (19 atoms, 432 k-points, spin-polarised): from 20 s (bands at 20 k-points) to 44 s (bands at 277 k-points) on 16 vCPUs, summing to 99 s.", "Together these used 4.2 vCPU-hours."]}}